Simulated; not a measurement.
{"formula": "BAs", "space_group": "F-43m", "property": "an insulator's gap by self-consistent GW, the same whatever the starting functional", "method": {"name": "QSGW, starting from the crystal as relaxed in r²SCAN", "program": "VASP 6.6.1; our DFT code", "as_run": ["QSGW, by VASP on top of our DFT code's G₀W₀, on the structure that r²SCAN relaxed in our DFT code, without spin–orbit coupling or phonons. Starting from HSE06, the levels and orbitals are iterated in both G and the screening."], "by_quantity": ["band gap, least direct gap: QSGW"], "in_general": "Quasiparticle self-consistent GW iterates the levels and orbitals until they reproduce themselves, so it doesn't depend on the starting functional. Its screening lacks the attraction between electrons and holes and is too weak, so its gaps were 0.55 eV wider than measured ones on average over 154 crystals (Großmann and colleagues, 2025). Spin–orbit coupling and phonons, which both narrow gaps, are left out. Our DFT code calculates the first step and VASP the further cycles. Our own scripts extrapolate the first step in plane waves and k-points, add the cycles' change, corrected for their coarse mesh, and interpolate onto denser bands."}, "notes": ["QSGW, by VASP on top of our DFT code's G₀W₀, on the structure that r²SCAN relaxed in our DFT code, without spin–orbit coupling or phonons. Starting from HSE06, the levels and orbitals are iterated in both G and the screening."], "structure": {"cell": {"a": 4.784}, "sites": [["B", "4a", 0, 0, 0], ["As", "4c", 0.25, 0.25, 0.25]], "relaxed_in": "r²SCAN", "starting_structure": "a measured one from the Crystallography Open Database"}, "values": {"band_gap_by_QSGW_in_eV": 2.23, "least_direct_gap_by_QSGW_in_eV": 4.52}, "notes_on_the_results": {"notes": ["Band gap by QSGW: 2.23 eV, indirect, from Γ to a point near k = (0.82, 0, 0). The least direct gap is 4.52 eV, at Γ. Here k is in the reciprocal axes of the conventional cell.", "Between the two edge states HSE06 gives a gap of 1.83 eV, one step of GW from it gives 2.20 and QSGW gives 2.23."], "on_the_method": {"caveats": ["The numerical error is about ±0.09 eV, its largest part from the first step's extrapolations."], "uncertainty_of_the_calculation": {"band gap": "0.09 eV"}}}, "run_times": {"this_calculation": ["Our DFT code, G₀W₀@HSE06 quasiparticle energies with their ground state, 2 runs (2 atoms, 71 bands, 100 eV screening cutoff): 60 s (6×6×6 k-mesh) and 64 s (8×8×8 k-mesh) on 4 vCPUs (Intel Xeon).", "Our DFT code, G₀W₀@r²SCAN quasiparticle energies with their ground state, 4 runs (2 atoms, 16 k-points): from 2 s (71 bands, 100 eV screening cutoff) to 47 s (923 bands, 600 eV screening cutoff) on 4 vCPUs (Intel Xeon), summing to 75 s.", "Our DFT code, r²SCAN single point with band energies (2 atoms, 7×7×7 k-mesh, bands at 34 k-points): 1 s on 4 vCPUs (Intel Xeon)."]}}